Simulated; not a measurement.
{"formula": "Mn3CoRu2As3", "space_group": "Amm2", "property": "orbital make-up of the electronic states", "method": {"name": "r²SCAN, with Löwdin's projections of the states", "program": "our DFT code", "known_error": "In our tests on 61 crystals, our DFT code and VASP agreed within 0.05 eV on a centre and 1 point on a share nine times in ten, but another choice of orbitals often changes a share by 10 to 60% of itself, and typically moves a centre by 0.1 eV, or by 0.3 for an early metal's d and 0.7 for a metal's p."}, "notes": ["Our DFT code projects the states on free atoms' orbitals, made orthogonal by Löwdin's method, and our own script averages over energy, so counts and shares are approximate.", "A shell's centre is the mean energy of the middle 80% of its filled states, over all its element's atoms, and its marks are the means around their 10% and 90% points. Its count includes its share of the bonds, so a formally empty shell has one too.", "Energies are from the Fermi level, and states are counted down to −12 eV, or −17 for As 4s and As 4p. A shell may have gaps between its marks, so its centre is a mean and needn't be a level. Weight in a distant band can pull a mark far out, and the centre too.", "Densities of states are of both spins, and are converged to about 5%, except beside narrow peaks and in dips. Those at the Fermi level are averaged over about 0.1 eV, so beside a steep edge they take in its tail.", "The rest of the states lies in shells that aren't named, such as most elements' outer s, or in no orbital, as between the atoms. Most metals' empty p shells aren't projected on, so their neighbours' counts and shares take in part of that weight.", "The remaining notes are on the crystal's structure and ground state.", "r²SCAN puts the magnetic metals Cr, Fe and Co too low in energy beside many of their compounds, so one that has been made can seem unstable, most of all where that element is among its competing phases.", "r²SCAN can give a metal moments that are too large, or that the real one lacks, and can choose the wrong order.", "r²SCAN's large moments on Mn made several metals' volumes over 5% too large in our tests."], "values": {"filled_shells": {"Mn 3d": {"electrons_per_atom": 5.5, "centre_eV": -3.33, "lower_mark_eV": -5.2, "upper_mark_eV": -1.5}, "Co 3d": {"electrons_per_atom": 8.0, "centre_eV": -1.93, "lower_mark_eV": -4.2, "upper_mark_eV": -0.8}, "Ru 4d": {"electrons_per_atom": 7.5, "centre_eV": -2.76, "lower_mark_eV": -5.7, "upper_mark_eV": -0.9}, "As 4s": {"electrons_per_atom": 1.6, "centre_eV": -12.85, "lower_mark_eV": -13.6, "upper_mark_eV": -8.6}, "As 4p": {"electrons_per_atom": 3.8, "centre_eV": -5.22, "lower_mark_eV": -7.1, "upper_mark_eV": -2.0}}, "states_at_the_fermi_level_per_eV_per_atom": 0.38, "mean_states_per_eV_per_atom_in_ranges_from_the_fermi_level": {"−1.5 to 0 eV": 0.71, "−0.3 to 0 eV": 0.34, "0 to 0.3 eV": 0.56, "0 to 1.5 eV": 0.67}, "shares_at_the_fermi_level_percent": {"Mn 3d": 31, "Ru 4d": 29, "Co 3d": 19, "As 4p": 12, "As 4s": 2, "the rest": 7}, "states_at_the_fermi_level_per_eV_per_atom_of_its_element": {"Mn 3d": 0.36, "Co 3d": 0.66, "Ru 4d": 0.5, "As 4s": 0.021, "As 4p": 0.14}}, "structure": {"cell": {"a": 3.652, "b": 11.151, "c": 6.273}, "sites": [["Mn", "2a", 0, 0, 0], ["Mn", "4d", 0, 0.2085, 0.3958], ["Co", "2b", 0.5, 0, 0.3357], ["Ru", "4e", 0.5, 0.1275, 0.7174], ["As", "2a", 0, 0, 0.5735], ["As", "4e", 0.5, 0.1616, 0.102]], "relaxed_in": "r²SCAN", "starting_structure": "a calculated one, made by putting other elements into a structure from the Materials Project or the Crystallography Open Database and relaxing it with the learned potential PET-OMat"}, "ground_state": {"method": "r²SCAN", "program": "our DFT code", "energy_above_hull_meV_per_atom": 30, "magnetic_order": "ferromagnetic"}, "notes_on_the_results": {"notes": ["Within 1.5 eV of the Fermi level the density of states, per eV and atom and averaged over about 0.1 eV, is highest (1.21) at −1.15 eV. Within 1.5 eV of the Fermi level it is lowest (0.32) at −0.25 eV."]}, "run_times": {"this_property": ["Our DFT code, r²SCAN single point with density of states (9 atoms, 490 k-points, 2,592-point k-mesh for the density of states, spin-polarised): 1.8 min on 16 vCPUs (AMD EPYC)."]}}